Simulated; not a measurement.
{"formula": "Ag2ZrSe3", "space_group": "P1", "property": "relaxed structure and formation energy", "method": {"name": "r²SCAN", "program": "dft", "known_error": "On compounds other than oxides and halides in our tests, it missed measured formation enthalpies by 0.06 eV per atom and volumes by 1.6% on average. Its competing phases and elements may have used any of our builds. Put on one zero, their energies agreed within 0.13 meV per atom in nine of ten, but about one magnetic run in fifty ended in another state."}, "notes": ["The hull is built from a list of measured and predicted phases of these elements, in the same method. Most of those were relaxed by a learned potential and then loosely by DFT, which in a few left the potential's cell as it was.", "In our tests the cohesive energies of 22 transition metals missed by 0.4 eV per atom on average, and a compound carries its elements' errors in proportion.", "A label such as Ag1 counts that element's sites, in the structure's order.", "The formation energy is relative to fcc Ag, ω-Zr (lower in r²SCAN than its usual form) and trigonal Se.", "Our list of phases has no other structure of this formula, so none was compared.", "r²SCAN puts Cu's and Ag's filled d levels too high, so such a compound's gap is typically 0.6 to 1.1 eV too narrow, and can close."], "values": {"formation_energy_eV_per_atom": -0.806, "energy_above_hull_meV_per_atom": 48, "cohesive_energy_eV_per_atom": 3.98, "band_gap_eV": 0.99, "gap_is_direct": false, "least_direct_gap_eV": 1.19, "density_g_per_cm3": 6.53, "volume_Å3_per_atom": 23.05, "magnetic_order": "none", "dimensions_of_bonding": 3, "is_polar": true, "nearest_neighbours_Å": {"Ag–Se": 2.59, "Zr–Se": 2.66}, "neighbours": {"Ag1 and Ag2": "5 Se (4 at 2.59 to 2.96 and 1 at 3.28 to 3.39 Å), 3 Ag at 2.99 to 3.22 Å and 1 Zr at 3.34 to 3.37 Å [more Se from 3.68 Å]", "Ag3": "4 Se at 2.61 to 2.91 Å and 3 Ag (1 at 2.99, 1 at 3.08 and 1 at 3.22 Å) [AgSe₄, with angles of 89 to 139°]", "Ag4": "4 Se at 2.67 to 2.85 Å and 3 Ag (1 at 3.08, 1 at 3.17 and 1 at 3.19 Å) [AgSe₄ tetrahedron, angles 102 to 123°]", "Zr1": "6 Se at 2.67 to 2.81 Å [ZrSe₆ octahedron, angles 82 to 98°]", "Zr2": "6 Se at 2.66 to 2.80 Å and 2 Ag at 3.34 and 3.37 Å [ZrSe₆ octahedron, angles 81 to 103°]", "Se1": "2 Zr at 2.67 and 2.80 Å and 4 Ag (3 at 2.68 to 2.91 and 1 at 3.39 Å)", "Se2": "2 Ag at 2.60 and 2.67 Å and 2 Zr at 2.70 and 2.74 Å", "Se3": "3 Ag (1 at 2.61, 1 at 2.69 and 1 at 2.87 Å) and 2 Zr at 2.71 and 2.77 Å", "Se4": "2 Zr at 2.66 and 2.74 Å and 3 Ag (1 at 2.66, 1 at 2.82 and 1 at 2.87 Å)", "Se5": "3 Ag (1 at 2.66, 1 at 2.80 and 1 at 2.96 Å) and 2 Zr at 2.69 Å", "Se6": "3 Ag (1 at 2.59, 1 at 2.85 and 1 at 3.28 Å) and 2 Zr at 2.66 and 2.81 Å"}, "shortest_distances_of_other_pairs_Å": {"Zr–Zr": 3.95}, "lowest_mixture_of_other_formulas": [{"formula": "Ag2Se", "space_group": "P2_12_12_1", "share_of_atoms": 0.5, "formation_energy_eV_per_atom": -0.132, "structure_is_from": "the Materials Project"}, {"formula": "ZrSe2", "space_group": "P-3m1", "share_of_atoms": 0.5, "formation_energy_eV_per_atom": -1.577, "structure_is_from": "the Materials Project"}], "energy_above_that_mixture_meV_per_atom": 48}, "structure": {"cell": {"a": 6.823, "b": 6.892, "c": 6.92, "alpha": 60.69, "beta": 84.56, "gamma": 77.13}, "sites": [["Ag", "1a", 0, 0, 0], ["Ag", "1a", 0.0149, 0.2776, 0.4744], ["Ag", "1a", 0.0647, 0.67, 0.5251], ["Ag", "1a", 0.1977, 0.5404, 0.9942], ["Zr", "1a", 0.5509, 0.7915, 0.3561], ["Zr", "1a", 0.5899, 0.1037, 0.7029], ["Se", "1a", 0.3153, 0.8906, 0.6396], ["Se", "1a", 0.3217, 0.137, 0.0111], ["Se", "1a", 0.3599, 0.4833, 0.3625], ["Se", "1a", 0.7516, 0.4156, 0.7131], ["Se", "1a", 0.7848, 0.0509, 0.3704], ["Se", "1a", 0.7858, 0.7203, 0.0311]], "relaxed_in": "r²SCAN", "before_relaxation": {"source": "a calculated one from the Alexandria database", "space_group": "P1", "cell": {"a": 6.795, "b": 6.935, "c": 6.982, "alpha": 60.74, "beta": 84.52, "gamma": 77.57}, "sites": [["Ag", "1a", 0, 0, 0], ["Ag", "1a", 0.0265, 0.2699, 0.4897], ["Ag", "1a", 0.0689, 0.682, 0.5079], ["Ag", "1a", 0.212, 0.5361, 0.9937], ["Zr", "1a", 0.5701, 0.7928, 0.3495], ["Zr", "1a", 0.5985, 0.1033, 0.7029], ["Se", "1a", 0.3253, 0.8859, 0.6361], ["Se", "1a", 0.3301, 0.1321, 0.0107], ["Se", "1a", 0.3697, 0.4801, 0.3615], ["Se", "1a", 0.7563, 0.419, 0.7148], ["Se", "1a", 0.7924, 0.0631, 0.3603], ["Se", "1a", 0.7922, 0.7156, 0.0242]]}}, "notes_on_the_results": {"notes": ["DFT reaches this structure both by itself and after a learned potential has taken the relaxation's first steps. No distortion of lower symmetry was looked for, except any that an order of spins or orbitals brings, so the crystal may be unstable against one.", "Through its 4 to 5 Se, each Ag shares edges with 2 to 4 Ag and 0 to 3 Zr, and corners with 3 to 6 Ag (Ag–Se–Ag 67 to 112°) and 4 to 8 Zr. Through its 6 Se, each Zr shares edges with 4 Ag and 3 Zr, and corners with 10 Ag.", "No moments survive from a start with parallel spins.", "The band gap is indirect, from a point near k = (0.15, 0.43, 0.01) to a point near k = (0.34, 0.33, −0.24). The least direct gap lies at a point near k = (0.28, 0.4, −0.11). Here k is in the reciprocal axes of the conventional cell."]}, "run_times": {"relaxation_and_ground_state": ["The learned potential PET-MAD, first guess at the structure, which DFT may not use (12 atoms): 15 s on 4 vCPUs (AMD EPYC).", "r²SCAN single point, 3 runs (12 atoms): from 16 s (48 k-points, spin-polarised) to 23 s (180 k-points) on 16 vCPUs (AMD EPYC), summing to 57 s.", "r²SCAN relaxation, 2 runs (12 atoms): 14 s (3×3×3 k-mesh, 7 steps) and 41 s (100 k-points, 8 steps) on 16 vCPUs (AMD EPYC).", "r²SCAN single point with band energies, 3 runs (12 atoms, 48 k-points): from 12 s (bands at 45 k-points) to 27 s (bands at 114 k-points) on 16 vCPUs (AMD EPYC), summing to 54 s.", "r²SCAN single point with band energies (12 atoms, 48 k-points, bands at 15 k-points): 21 s on 4 vCPUs (AMD EPYC).", "Together these used 47 vCPU-minutes."]}}